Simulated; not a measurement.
{"series": "A free film of HfO2, 6 layers of cations thick, with 4 in each, at its crystal's own lattice, with 2 × (H2O taken up) on each face of the cell, doped with 1 × (2 N for O and 1 O vacancy) in the cell", "what_changes": "the phase and its face", "about": "These values are gathered from the members' own records, and the series may have further members that aren't given here. A pair of members is compared in the methods that have both. The methods disagree on it if two put it in opposite orders, each by more than any stated margin, and it's otherwise too close to tell if one is within that margin. Signs are counted likewise. A percentage is null where the mean size is within the margin. Agreement between methods doesn't show that they're right.", "quantities": [{"quantity": "the segregation energy from the middle to the top layer, in eV for each atom of the first-named dopant", "methods_and_checks": ["Single points, in VASP unless another code is named, on r²SCAN+rVV10 structures that the learned potential PET-MAD searched, at 0 K with static nuclei. One-shot HSE06 is HSE06's energy and levels on r²SCAN+rVV10's orbitals, without self-consistency. Each member is in the lowest form that was found to keep its phase and its dopants' depth, and their sites in those needn't be alike. r²SCAN+rVV10's segregation energies, against 4 estimated from annealed surfaces (Y in ZrO2 and Al2O3, Ca in MgO and Mg in Al2O3): 143% off on average (our mark is 50%), and 3 are too large in size; 4 of 4 have the right sign. This missed our marks. Their trends across dopants, and the solution energies, are unchecked. A search with twice the effort, from another seed, found a lower form, by over 0.05 eV a cell, in 3 of 35 of the dopants' depths that keep their phase. The largest gain was 1.05 eV a cell, or 70% of their mean solution energy."], "members": [{"member": "monoclinic (P2₁/c), (-111)", "r²SCAN+rVV10": -2.179, "r²SCAN": -2.135, "PBEsol": -1.889, "LDA": -1.972, "one-shot HSE06": -1.987}, {"member": "tetragonal (P4₂/nmc), (101)", "note": "The film leaves its phase with the dopants in the second layer, so no value here counts from that. The undoped film may have such a lower form too, whether or not its own record has found one, so this doesn't show that the dopants cause it.", "r²SCAN+rVV10": -1.062, "r²SCAN": -1.086, "PBEsol": -0.902, "LDA": -0.82, "one-shot HSE06": -1.006}], "agreement": {"margin": 0.03, "all methods": {"on_each_member's_sign": {"agree": 2, "disagree": 0}, "on_each_pair's_order": {"agree": 1, "disagree": 0}}, "r²SCAN against r²SCAN+rVV10": {"on_each_member's_sign": {"agree": 2, "disagree": 0}, "on_each_pair's_order": {"agree": 1, "disagree": 0}, "mean_difference": 0.01, "mean_absolute_difference_as_percent_of_the_mean_size": 2.1, "mean_absolute_difference_in_changes_between_members_as_percent_of_their_mean_size": 6.1}, "PBEsol against r²SCAN+rVV10": {"on_each_member's_sign": {"agree": 2, "disagree": 0}, "on_each_pair's_order": {"agree": 1, "disagree": 0}, "mean_difference": 0.225, "mean_absolute_difference_as_percent_of_the_mean_size": 13.9, "mean_absolute_difference_in_changes_between_members_as_percent_of_their_mean_size": 11.6}, "LDA against r²SCAN+rVV10": {"on_each_member's_sign": {"agree": 2, "disagree": 0}, "on_each_pair's_order": {"agree": 1, "disagree": 0}, "mean_difference": 0.224, "mean_absolute_difference_as_percent_of_the_mean_size": 13.9, "mean_absolute_difference_in_changes_between_members_as_percent_of_their_mean_size": 3.1}, "one-shot HSE06 against r²SCAN+rVV10": {"on_each_member's_sign": {"agree": 2, "disagree": 0}, "on_each_pair's_order": {"agree": 1, "disagree": 0}, "mean_difference": 0.124, "mean_absolute_difference_as_percent_of_the_mean_size": 7.7, "mean_absolute_difference_in_changes_between_members_as_percent_of_their_mean_size": 12.2}}}, {"quantity": "the solution energy in the middle, against free NH3 and H2O at 0 K, in eV for each atom of the first-named dopant", "methods_and_checks": ["Single points, in VASP unless another code is named, on r²SCAN+rVV10 structures that the learned potential PET-MAD searched, at 0 K with static nuclei. One-shot HSE06 is HSE06's energy and levels on r²SCAN+rVV10's orbitals, without self-consistency. Each member is in the lowest form that was found to keep its phase and its dopants' depth, and their sites in those needn't be alike. r²SCAN+rVV10's segregation energies, against 4 estimated from annealed surfaces (Y in ZrO2 and Al2O3, Ca in MgO and Mg in Al2O3): 143% off on average (our mark is 50%), and 3 are too large in size; 4 of 4 have the right sign. This missed our marks. Their trends across dopants, and the solution energies, are unchecked. A search with twice the effort, from another seed, found a lower form, by over 0.05 eV a cell, in 3 of 35 of the dopants' depths that keep their phase. The largest gain was 1.05 eV a cell, or 70% of their mean solution energy."], "members": [{"member": "monoclinic (P2₁/c), (-111)", "r²SCAN+rVV10": 3.388, "r²SCAN": 3.308, "PBEsol": 2.988, "LDA": 3.243, "one-shot HSE06": 3.044}, {"member": "tetragonal (P4₂/nmc), (101)", "note": "The film leaves its phase with the dopants in the second layer, so no value here counts from that. The undoped film may have such a lower form too, whether or not its own record has found one, so this doesn't show that the dopants cause it.", "r²SCAN+rVV10": 2.619, "r²SCAN": 2.565, "PBEsol": 2.293, "LDA": 2.507, "one-shot HSE06": 2.315}], "agreement": {"margin": 0.03, "all methods": {"on_each_member's_sign": {"agree": 2, "disagree": 0}, "on_each_pair's_order": {"agree": 1, "disagree": 0}}, "r²SCAN against r²SCAN+rVV10": {"on_each_member's_sign": {"agree": 2, "disagree": 0}, "on_each_pair's_order": {"agree": 1, "disagree": 0}, "mean_difference": -0.067, "mean_absolute_difference_as_percent_of_the_mean_size": 2.2, "mean_absolute_difference_in_changes_between_members_as_percent_of_their_mean_size": 3.4}, "PBEsol against r²SCAN+rVV10": {"on_each_member's_sign": {"agree": 2, "disagree": 0}, "on_each_pair's_order": {"agree": 1, "disagree": 0}, "mean_difference": -0.363, "mean_absolute_difference_as_percent_of_the_mean_size": 12.1, "mean_absolute_difference_in_changes_between_members_as_percent_of_their_mean_size": 9.6}, "LDA against r²SCAN+rVV10": {"on_each_member's_sign": {"agree": 2, "disagree": 0}, "on_each_pair's_order": {"agree": 1, "disagree": 0}, "mean_difference": -0.129, "mean_absolute_difference_as_percent_of_the_mean_size": 4.3, "mean_absolute_difference_in_changes_between_members_as_percent_of_their_mean_size": 4.3}, "one-shot HSE06 against r²SCAN+rVV10": {"on_each_member's_sign": {"agree": 2, "disagree": 0}, "on_each_pair's_order": {"agree": 1, "disagree": 0}, "mean_difference": -0.324, "mean_absolute_difference_as_percent_of_the_mean_size": 10.8, "mean_absolute_difference_in_changes_between_members_as_percent_of_their_mean_size": 5.2}}}, {"quantity": "the solution energy in the top layer, against free NH3 and H2O at 0 K, in eV for each atom of the first-named dopant", "methods_and_checks": ["Single points, in VASP unless another code is named, on r²SCAN+rVV10 structures that the learned potential PET-MAD searched, at 0 K with static nuclei. One-shot HSE06 is HSE06's energy and levels on r²SCAN+rVV10's orbitals, without self-consistency. Each member is in the lowest form that was found to keep its phase and its dopants' depth, and their sites in those needn't be alike. r²SCAN+rVV10's segregation energies, against 4 estimated from annealed surfaces (Y in ZrO2 and Al2O3, Ca in MgO and Mg in Al2O3): 143% off on average (our mark is 50%), and 3 are too large in size; 4 of 4 have the right sign. This missed our marks. Their trends across dopants, and the solution energies, are unchecked. A search with twice the effort, from another seed, found a lower form, by over 0.05 eV a cell, in 3 of 35 of the dopants' depths that keep their phase. The largest gain was 1.05 eV a cell, or 70% of their mean solution energy."], "members": [{"member": "monoclinic (P2₁/c), (-111)", "r²SCAN+rVV10": 1.209, "r²SCAN": 1.173, "PBEsol": 1.099, "LDA": 1.271, "one-shot HSE06": 1.057}, {"member": "tetragonal (P4₂/nmc), (101)", "note": "The film leaves its phase with the dopants in the second layer, so no value here counts from that. The undoped film may have such a lower form too, whether or not its own record has found one, so this doesn't show that the dopants cause it.", "r²SCAN+rVV10": 1.557, "r²SCAN": 1.479, "PBEsol": 1.392, "LDA": 1.687, "one-shot HSE06": 1.309}], "agreement": {"margin": 0.03, "all methods": {"on_each_member's_sign": {"agree": 2, "disagree": 0}, "on_each_pair's_order": {"agree": 1, "disagree": 0}}, "r²SCAN against r²SCAN+rVV10": {"on_each_member's_sign": {"agree": 2, "disagree": 0}, "on_each_pair's_order": {"agree": 1, "disagree": 0}, "mean_difference": -0.057, "mean_absolute_difference_as_percent_of_the_mean_size": 4.1, "mean_absolute_difference_in_changes_between_members_as_percent_of_their_mean_size": 12.1}, "PBEsol against r²SCAN+rVV10": {"on_each_member's_sign": {"agree": 2, "disagree": 0}, "on_each_pair's_order": {"agree": 1, "disagree": 0}, "mean_difference": -0.138, "mean_absolute_difference_as_percent_of_the_mean_size": 9.9, "mean_absolute_difference_in_changes_between_members_as_percent_of_their_mean_size": 15.8}, "LDA against r²SCAN+rVV10": {"on_each_member's_sign": {"agree": 2, "disagree": 0}, "on_each_pair's_order": {"agree": 1, "disagree": 0}, "mean_difference": 0.096, "mean_absolute_difference_as_percent_of_the_mean_size": 6.9, "mean_absolute_difference_in_changes_between_members_as_percent_of_their_mean_size": 19.5}, "one-shot HSE06 against r²SCAN+rVV10": {"on_each_member's_sign": {"agree": 2, "disagree": 0}, "on_each_pair's_order": {"agree": 1, "disagree": 0}, "mean_difference": -0.2, "mean_absolute_difference_as_percent_of_the_mean_size": 14.5, "mean_absolute_difference_in_changes_between_members_as_percent_of_their_mean_size": 27.6}}}, {"quantity": "the change in the top's vacuum level over the bottom's, with the dopants in the top layer, in eV", "methods_and_checks": ["Single points, in VASP unless another code is named, on r²SCAN+rVV10 structures that the learned potential PET-MAD searched, at 0 K with static nuclei. One-shot HSE06 is HSE06's energy and levels on r²SCAN+rVV10's orbitals, without self-consistency. Each member is in the lowest form that was found to keep its phase and its dopants' depth, and their sites in those needn't be alike. It hasn't been checked against measurements. A search with twice the effort, from another seed, found a lower form, by over 0.05 eV a cell, in 3 of 35 of the dopants' depths that keep their phase. The largest gain was 1.05 eV a cell, or 70% of their mean solution energy. With hydrogen on the faces, the levels depend on which of several nearly tied arrangements is lowest. In 33 of our first 94 watered films with several forms, those within 0.1 eV of each other differed by over 0.5 eV in the vacuum's step, and by up to 1.9 eV, or 30% of an ionisation energy. A doped film often has several nearly tied forms, and which is lowest can change the vacuum's step by 1 eV, or as much as its whole size."], "members": [{"member": "monoclinic (P2₁/c), (-111)", "r²SCAN+rVV10": -0.78, "r²SCAN": -0.79, "PBEsol": -0.77, "LDA": -0.79}, {"member": "tetragonal (P4₂/nmc), (101)", "note": "The film leaves its phase with the dopants in the second layer, so no value here counts from that. The undoped film may have such a lower form too, whether or not its own record has found one, so this doesn't show that the dopants cause it.", "r²SCAN+rVV10": -0.35, "r²SCAN": -0.36, "PBEsol": -0.35, "LDA": -0.33}], "agreement": {"margin": 0.05, "all methods": {"on_each_member's_sign": {"agree": 2, "disagree": 0}, "on_each_pair's_order": {"agree": 1, "disagree": 0}}, "r²SCAN against r²SCAN+rVV10": {"on_each_member's_sign": {"agree": 2, "disagree": 0}, "on_each_pair's_order": {"agree": 1, "disagree": 0}, "mean_difference": -0.01, "mean_absolute_difference_as_percent_of_the_mean_size": 1.8, "mean_absolute_difference_in_changes_between_members_as_percent_of_their_mean_size": 0.0}, "PBEsol against r²SCAN+rVV10": {"on_each_member's_sign": {"agree": 2, "disagree": 0}, "on_each_pair's_order": {"agree": 1, "disagree": 0}, "mean_difference": 0.005, "mean_absolute_difference_as_percent_of_the_mean_size": 0.9, "mean_absolute_difference_in_changes_between_members_as_percent_of_their_mean_size": 2.3}, "LDA against r²SCAN+rVV10": {"on_each_member's_sign": {"agree": 2, "disagree": 0}, "on_each_pair's_order": {"agree": 1, "disagree": 0}, "mean_difference": 0.005, "mean_absolute_difference_as_percent_of_the_mean_size": 2.7, "mean_absolute_difference_in_changes_between_members_as_percent_of_their_mean_size": 7.0}}}]}